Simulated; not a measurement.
{"formula": "Sc7Pt2Te2", "space_group": "Imm2", "property": "Bader charges", "method": {"name": "r²SCAN, with Bader's analysis of the density", "program": "our DFT code", "known_error": "In our tests on over 100 crystals, our DFT code's and VASP's mean charges of an element differed by 0.01 e in the median, and by about 0.3 e at most, in perchlorates, where our DFT code's match a calculation with all the electrons."}, "notes": ["Sites are numbered by element in the order of the structure's list, and are given only where an element's atoms differ by 0.05 e or more.", "A Bader charge is not an oxidation state: in a salt it's usually smaller, and in an alloy it also counts how the atoms share the space.", "Our own script averages the atoms' charges, and gives any maximum of the density on a bond between two like atoms of a non-metal or metalloid to those atoms.", "Electrons between the atoms, as in an electride, count as an atom's unless the density has a maximum there.", "The values leave out spin–orbit coupling."], "caution": "The crystal's structure or ground state is in some doubt; see the notes after the results.", "values": {"mean_charges_e": {"Sc": 1.4, "Pt": -3.2, "Te": -1.69}, "charges_of_unlike_sites_e": {"Sc1": 1.14, "Sc2": 1.46, "Sc3": 1.45, "Sc4": 1.41, "Te1": -1.62, "Te2": -1.76}, "mean_basin_volumes_Å3": {"Sc": 13.6, "Pt": 38.8, "Te": 37.0}}, "structure": {"cell": {"a": 3.786, "b": 14.483, "c": 9.014}, "sites": [["Sc", "2a", 0, 0, 0], ["Sc", "4d", 0, 0.1306, 0.4139], ["Sc", "4d", 0, 0.3144, 0.6281], ["Sc", "4d", 0, 0.3568, 0.2691], ["Pt", "4d", 0, 0.2363, 0.9332], ["Te", "2a", 0, 0, 0.6623], ["Te", "2b", 0, 0.5, 0.7603]], "relaxed_in": "r²SCAN", "starting_structure": "a calculated one, made by putting other elements into a structure from the Materials Project or the Crystallography Open Database and relaxing it with the learned potential PET-OMat"}, "ground_state": {"method": "r²SCAN", "program": "our DFT code", "energy_above_hull_meV_per_atom": 3, "magnetic_order": "ferromagnetic", "kind_of_order_is_decided_in_this_method": false}, "notes_on_the_results": {"notes": ["The remaining notes are on the crystal's structure and ground state.", "The magnetic order is undecided, since a rougher run with opposed spins, which are slight within the atomic spheres, ended near or below parallel spins and wasn't followed up. DFT often gives a metal weak moments that the real one lacks, so this one's may not be real."]}, "run_times": {"this_property": ["Our DFT code, r²SCAN single point with Bader charges (11 atoms, 432 k-points, spin-polarised): 74 s on 16 vCPUs (AMD EPYC)."]}}